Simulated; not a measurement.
{"step": "SiH3Cl* → SiH2Cl* + H*", "covered_by": "Si*, 12 in the cell, or 9.6 a nm²", "face": "tetragonal WSi₂(112)", "about": "Part of a network of reactions for the thermal atomic layer deposition of WSi2 on itself. The slab was cut from the crystal at rev-vdW-DF2's lattice (a = 3.226, c = 7.858 Å), and is 8.4 Å thick, with its lowest 57% of atoms held and Si outermost. In rev-vdW-DF2 it had the lowest surface energy of 19 endings of 9 low-index faces that aren't polar, each in its smallest cell, at chemical potentials midway between those of the film's equilibria with its two neighbouring solids. In rev-vdW-DF2's tests of this slab with Cl, CO and an adatom, a finer k-mesh than the energies' moved an energy of adsorption by up to 0.005 eV (0.3%), a wider cell (where the site was the same) by 0.04 eV (2.4%), and more held layers by 0.09 eV (5.5%), where the percentages are of those energies' mean size. Its outer atoms shift off their symmetric places, in patterns that lie within 0.02 eV a cell of one another. The film is taken to be this form of the crystal, though it may grow in another, or be amorphous.", "method": "Plane-wave PAW DFT in our DFT code. rev-vdW-DF2 made the structures and vibrations, from starts that learned potentials proposed, and r²SCAN+rVV10, optB88-vdW and RPBE are single points on those structures. optB88-vdW is close kin to rev-vdW-DF2, so their agreement shows little. RPBE has no dispersion, so it binds large fragments too weakly, to the slab and to each other. A star marks what is adsorbed. Energies are electronic, with no zero-point energy unless they say so. PET-MAD ran with D3 dispersion. The slab is W24Si60, with its lowest 48 atoms held, in a cell of 1.24 nm² by 27.5 Å, with a dipole correction. Its k-mesh is 2×2 shifted for structures and 3×3 for energies, which are extrapolated from a Gaussian smearing of 0.2 eV. Each energy had a search for lower electronic states. rev-vdW-DF2's also tested for a magnet, and the other methods have spin only where it found one. In a bond or a structure the slab's atoms are marked (s) and the layer's (l), and z is from the slab's highest atom under the layer alone. Atoms count as bonded within 1.22 times the sum of their covalent radii plus 0.1 Å, and hollows of different stacking aren't told apart. Wavenumbers are with the slab held still, so by the reduced mass the stretch of a bond to one of its atoms is too low, by up to about half where that atom is much the lighter. The layer is held still too, so the stretch of a heavy atom's bond to one of its light atoms can be several times too low. The layer serves as the surface. Its atoms stay near their places in the lowest arrangement found in which all touch the slab, and none of the slab's moves by over about 1.8 Å. Each energy is taken against that layer alone. Whatever the equation names is added to the whole layer. Whether such a layer would form, or last at a process's temperature, isn't tested here. Each reactant and product is at its lowest found, in a cell of its own with the whole layer. But SiH3Cl* was sought by landing the free molecule, so a lower form may lie behind a barrier. A path may pass through such a form, and the values still count from the given one.", "the_layer_alone_in_rev-vdW-DF2": {"copies_by_their_bonds": {"Si to 1 Si": 4, "Si to 2 Si and 1 W": 3, "Si to 2 Si": 2, "Si to 3 Si and 1 W": 2, "Si to 1 Si and 1 W": 1}, "contacts_of_bonding_length_between_copies": {"Si–Si": 17}, "it_rebuilds_the_face": "It moves atoms of the slab by up to about 0.8 Å."}, "search": "The learned potential PET-MAD began 18 scans and 40 guesses with the bonds half made, and refined the lowest. DFT tried 3 of its lowest paths, and a lower one may exist. Moves between sites are taken to be faster than the step.", "known_errors": ["Against 15 barriers of small molecules on Ru, Rh, Ir and NiAl, derived from measurements (three are those of functionals that match molecular beams, one of them RPBE), the mean absolute error was 0.41 eV (46% of the mean size) in rev-vdW-DF2, 0.50 (55%) in r²SCAN+rVV10, 0.35 (39%) in optB88-vdW and 0.16 (18%) in RPBE. On average rev-vdW-DF2 put the 7 from the gas 0.56 eV (77%) too low, the 5 splittings on the surface 0.29 eV (31%) too low and the 3 recombinations 0.28 eV (22%) too high. In rev-vdW-DF2, 29 differences between them of over 0.2 eV (0.87 on average) were 58% off, and 86% had the right sign. So rev-vdW-DF2 missed our pass mark (0.2 eV and 25%, with differences under 50% off and 85% right in sign). RPBE met it. Trends between faces are barely tested. No measured case had a halogen, a precursor or a large ligand, or was on Mo or a silicide.", "That check is of clean faces. Among spectators only two values were checked, water's binding among O on Ru and CO's barrier to burning among O on Rh (with 0.44 of a layer, against the measured 0.5), and the mean absolute error was 0.18 eV (20% of the mean size) in rev-vdW-DF2, 0.33 (37%) in r²SCAN+rVV10, 0.18 (21%) in optB88-vdW and 0.27 (30%) in RPBE. These are too few for a pass.", "A lower arrangement may exist. A fragment that is no step's reactant has seldom had such a start.", "Of 161 random states and tops on covered faces, a search twice as long from another seed found one lower by over 0.1 eV for 29 (18%), by 1.12 eV at most, and only a higher one for 25. It found one for 1 of the 2 that had none.", "In 14 random cases with no spin in the narrower cells, VASP's r²SCAN+rVV10 gave the saddles' heights over their two ends within 0.008 eV of this program's on average (1.0% of their mean size), and 0.04 eV at worst."], "outcome": "The top is a saddle that was converged on DFT's forces, with a negative curvature along its mode. DFT relaxations from its two sides gave the structures before and after it. Those could stop at 0.05 eV/Å, so either may be a shelf and no true minimum.", "top_above_the_reactants_eV": {"covered": {"rev-vdW-DF2": 0.41, "r²SCAN+rVV10": 0.37, "optB88-vdW": 0.66, "RPBE": 0.37, "range": "0.29 eV, 64% of their mean size (0.29 eV without RPBE)"}, "clean": {"rev-vdW-DF2": 0.29, "r²SCAN+rVV10": 0.32, "optB88-vdW": 0.38, "RPBE": 0.31}}, "top_above_the_free_molecule_eV": {"covered": {"rev-vdW-DF2": -0.16, "r²SCAN+rVV10": -0.21, "optB88-vdW": 0.01, "RPBE": 0.62, "range": "0.83 eV, 332% of their mean size (0.22 eV without RPBE)", "signs": "differ, but only by RPBE's"}, "clean": {"rev-vdW-DF2": -0.04, "r²SCAN+rVV10": -0.02, "optB88-vdW": -0.01, "RPBE": 0.46}}, "top_above_the_products_eV": {"covered": {"rev-vdW-DF2": 1.2, "r²SCAN+rVV10": 1.45, "optB88-vdW": 1.13, "RPBE": 1.27, "range": "0.32 eV, 25% of their mean size (0.32 eV without RPBE)"}, "clean": {"rev-vdW-DF2": 1.47, "r²SCAN+rVV10": 1.68, "optB88-vdW": 1.54, "RPBE": 1.5}}, "reaction_energy_eV": {"covered": {"rev-vdW-DF2": -0.79, "r²SCAN+rVV10": -1.09, "optB88-vdW": -0.47, "RPBE": -0.9, "range": "0.62 eV, 76% of their mean size (0.62 eV without RPBE)", "signs": "agree"}, "clean": {"rev-vdW-DF2": -1.18, "r²SCAN+rVV10": -1.35, "optB88-vdW": -1.16, "RPBE": -1.19}}, "rise_of_the_top_from_the_clean_face_eV": {"rev-vdW-DF2": -0.12, "r²SCAN+rVV10": -0.18, "optB88-vdW": 0.03, "RPBE": 0.16, "range": "0.34 eV, 278% of their mean size (0.21 eV without RPBE)", "signs": "differ, but only by RPBE's"}, "rates": {"about": "By transition-state theory, at kT/h over the highest in free energy of the top and the two sides, with no tunnelling, diffusion or count of equivalent paths. Where two fragments meet, a constant is per site, and is to be multiplied by both coverages. The adsorbate's atoms vibrate harmonically on a rigid slab, with imaginary modes and those under 50 cm⁻¹ raised to that, which understates the entropy of what is loosely bound. They leave out the layer's own vibrations and the entropy of its arrangements.", "°C": [200, 300, 400], "forward": {"rev-vdW-DF2_zero_point_change_to_the_top_eV": -0.08, "rev-vdW-DF2_prefactor_over_the_top_at_300_°C_per_s": "6.4e+11", "log10_rate_constant_per_s": {"rev-vdW-DF2": [8.3, 8.9, 9.4], "r²SCAN+rVV10": [8.8, 9.3, 9.7], "optB88-vdW": [5.7, 6.7, 7.5], "RPBE": [8.7, 9.2, 9.6], "range": [3.1, 2.6, 2.2], "range_without_RPBE": [3.1, 2.6, 2.2]}}, "backward": {"rev-vdW-DF2_zero_point_change_to_the_top_eV": -0.06, "rev-vdW-DF2_prefactor_over_the_top_at_300_°C_per_s": "9.4e+12", "log10_rate_constant_per_s": {"rev-vdW-DF2": [0.8, 3.0, 4.5], "r²SCAN+rVV10": [-1.9, 0.7, 2.6], "optB88-vdW": [1.5, 3.5, 5.0], "RPBE": [0.0, 2.3, 3.9], "range": [3.4, 2.8, 2.4], "range_without_RPBE": [3.4, 2.8, 2.4]}}, "from_the_gas": {"about": "Of an ideal gas that is trapped at every collision, and then either leaves or takes this step, on 15 sites a nm².", "collisions_per_site_and_s_at_10_Pa": [9900.0, 9000.0, 8300.0], "log10_chance_per_collision": {"rev-vdW-DF2": [-1.3, -1.5, -1.7], "r²SCAN+rVV10": [-0.9, -1.2, -1.4], "optB88-vdW": [-3.2, -3.1, -3.0], "RPBE": [-9.6, -8.4, -7.5], "range": [8.7, 7.2, 6.1], "range_without_RPBE": [2.3, 1.9, 1.6]}}}, "in_rev-vdW-DF2": {"apart": {"SiH3Cl*": "no bond to the slab", "H*": "H to 1 Si", "SiH2Cl*": "Si to 1 Si"}, "along_the_path": {"before": {"eV_against_the_top_on_the_structures_mesh": -0.42, "parting_Si1–H2_Å": 1.5, "bonded": "no bond to the slab"}, "top": {"eV_against_the_top_on_the_structures_mesh": 0.0, "parting_Si1–H2_Å": 1.62, "bonded": "Si to 1 Si; H to 1 Si"}, "after": {"eV_against_the_top_on_the_structures_mesh": -1.0, "parting_Si1–H2_Å": 2.65, "bonded": "Si to 1 Si; H to 1 Si"}}, "at_the_top": {"bonds_to_the_slab_Å": {"Si1–Si(s)": [2.89], "H2–Si(s)": [1.88]}, "own_bonds_Å": {"Si1–H2": 1.62, "Si1–H3": 1.51, "Si1–H4": 1.5, "Si1–Cl5": 2.1}, "bader_charge_e": -0.24, "bader_charges_e": {"Si1": 2.34, "H2": -0.56, "H3": -0.63, "H4": -0.64, "Cl5": -0.75}, "work_function_eV": {"the_layer_alone": 4.85, "with_it": 4.92}, "wavenumbers_cm-1": "353i 39 65 84 139 283 462 466 528 654 854 981 1394 2011 2086", "structure_Å": "Si1 0.00 0.00 2.43; H2 -0.53 0.89 1.18; H3 1.31 -0.56 2.92; H4 -0.35 1.03 3.46; Cl5 -1.54 -1.42 2.60; Si(s) 0.93 -1.25 -0.01; Si(s) -1.76 1.46 -0.12"}}, "notes": ["SiH3Cl* is taken as it lands from the gas, with no full bond from its Si to the slab. A form with one may be much lower, and may be the one in which it lands on another face.", "On the clean face, the saddle's mode hardly changes the reacting Si–H distance, so it's mainly another motion, such as a turn, a slide or an approach to the slab.", "In RPBE the reactant lies above the free molecule at this structure, so barriers and rates from that state mean little there."], "doubts": ["Some of these results are doubtful; see the notes after them."], "notes_on_the_results": {"doubts": ["H* moves distant atoms of the slab or the layer by up to 0.43 Å, so its energy may include a change of the face itself.", "SiH2Cl* moves distant atoms of the slab or the layer by up to 0.57 Å, so its energy may include a change of the face itself.", "The top moves distant atoms of the slab or the layer by up to 0.66 Å, so its energy may include a change of the face itself."]}, "run_times": ["a search for a fragment's layers with the learned potential PET-MAD (113 atoms): 3,032 s on 16 vCPUs (AMD EPYC).", "anneals by molecular dynamics, and relaxations with a learned potential, and not DFT (96 atoms): 96 s on one shared H100.", "relaxations with a learned potential, and not DFT (96 atoms): 2 s on one shared H100.", "rev-vdW-DF2 relaxation of a slab in our DFT code, 5 runs (96 atoms): 78 to 189 s each on 16 vCPUs (AMD EPYC).", "rev-vdW-DF2 single point on a slab in our DFT code, with a search for lower electronic states, 4 runs (96 to 101 atoms): 27 to 336 s each on 16 vCPUs (AMD EPYC, Intel Xeon).", "a search for a fragment's poses with the learned potential PET-MAD (101 atoms): 474 s on 16 vCPUs (Intel Xeon).", "a search for a step's saddles with the learned potential PET-MAD (101 atoms): 1,175 s on 16 vCPUs (Intel Xeon).", "rev-vdW-DF2 search for a saddle and its ends in our DFT code, with the learned potential PET-MAD choosing the steps (101 atoms): 854 s on 16 vCPUs (AMD EPYC).", "r²SCAN+rVV10 single point on a slab in our DFT code, with a search for lower electronic states, 2 runs (96 to 101 atoms): 152 to 176 s each on 16 vCPUs (AMD EPYC).", "optB88-vdW single point on a slab in our DFT code, with a search for lower electronic states, 2 runs (96 to 101 atoms): 40 to 52 s each on 16 vCPUs (AMD EPYC).", "RPBE single point on a slab in our DFT code, with a search for lower electronic states, 2 runs (96 to 101 atoms): 36 to 51 s each on 16 vCPUs (AMD EPYC, Intel Xeon).", "rev-vdW-DF2 force constants of an adsorbate by finite differences in our DFT code (101 atoms): 549 s on 16 vCPUs (Intel Xeon)."]}